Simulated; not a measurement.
{"formula": "RuAl6", "space_group": "Cmcm", "property": "Seebeck coefficient against doping and temperature", "of": {"carriers": "holes"}, "method": {"name": "Boltzmann equation at a constant relaxation time, on r²SCAN's bands with spin–orbit coupling", "program": "The DFT code and BoltzTraP2 26.3.1", "known_error": "In our tests on six undoped semimetals at 300 K, it had the wrong sign in four, and missed the measured coefficients by 9 to 177 μV/K. In later tests with the DFT code on ScAs and WSi₂, whose bands overlap by over 1 eV, it had the right signs, and missed their small coefficients by up to 7 μV/K. Our only test on a doped crystal whose bands overlap by over 0.1 eV in r²SCAN was Cu₃SbSe₄, which is really a semiconductor, and there it missed measured coefficients by up to 340 μV/K."}, "notes": ["Each mass is that of one parabolic band with as many holes and the same conductivity or Seebeck coefficient. Those are of the holes alone, and count the undoped crystal's own among them.", "The values without an axis are for grains of all orientations side by side.", "While one sign of carrier conducts, the coefficient depends on how the relaxation time changes with energy, and not on its length. The second set of values has scattering in proportion to the density of states, which in doped crystals missed measurements by more, nearly always falling short, and sometimes had the wrong sign. Among undoped semimetals it had the measured sign in CoSi, NbP, NbAs, TaAs and ScAs, but on r²SCAN's bands not in Fe₂VAl.", "Doping only moves the Fermi level in the static crystal's bands, which is crude at 10²¹ per cm³. Phonon drag and polarons are left out, and whether the crystal can be so doped or so heated isn't calculated."], "caution": "Some of these results are doubtful; see the notes after them.", "structure": {"cell": {"a": 7.463, "b": 6.514, "c": 8.934}, "sites": [["Ru", "4c", 0, 0.0354, 0.25], ["Al", "8e", 0.1805, 0, 0], ["Al", "8f", 0, 0.3577, 0.0987], ["Al", "8g", 0.1804, 0.7012, 0.25]], "relaxed_in": "r²SCAN", "starting_structure": "a calculated one from the Materials Project"}, "values": {"seebeck_coefficient_microvolt_per_K": null}, "ground_state": {"method": "r²SCAN", "program": "dft", "energy_above_hull_meV_per_atom": 0, "magnetic_order": "none"}, "notes_on_the_results": {"notes": ["The interpolation misses further points by about 14 meV, which is more than our check allows. So the figures are only a guide, and aren't counted as this crystal's values.", "The undoped crystal's own electrons and holes change the coefficient by 10 μV/K or more up to 10²¹ per cm³ at 300 K, up to 10²¹ at 600 K and up to 10²¹ at 900 K, and the second set's often at heavier doping and lower temperature too. Those values hang on the overlap, and on giving electrons and holes the same relaxation time.", "The bands have an overlap of 0.75 eV, against an overlap of 0.75 eV without spin–orbit coupling. A narrow gap or an overlap can change much with the method, and these results with it.", "Within 0.3 eV of their top, the valence bands have maxima at a point near k = (0, 0.61, 0.46) (4 valleys) and at a point near k = (0.5, 0.28, 0.29) (8 valleys, 0.22 eV lower). Here k is in the reciprocal axes of the conventional cell. Valleys with a barrier of under 15 meV between them count as one.", "BoltzTraP2 interpolated the bands from 779 k-points that symmetry leaves distinct, and misses further points in and around the overlap by about 14 meV.", "If the real crystal has a gap, even HSE06 may leave it too narrow or closed, since the structure was relaxed without one, which can move the bonds that set it.", "The undoped values hang on the overlap, and the coefficient above all on the assumption that electrons and holes have the same relaxation time.", "The highest power factor is sought among the dopings of 10¹⁷ to 10²¹ per cm³ that give the coefficient the carriers' own sign, and leave the Fermi level within 0.5 eV of the overlap. At 300, 600 and 900 K it is still rising at one of those limits. At 300, 600 and 900 K its coefficient is under 100 μV/K in size, so the carriers' own conduction of heat would leave a poor thermoelectric."]}, "run_times": {"this_property": ["r²SCAN+SOC single point with band energies, 4 runs (14 atoms, 288 k-points): from 11 s (bands at 42 k-points) to 47 s (bands at 262 k-points) on 16 vCPUs (AMD EPYC), summing to 2.2 min.", "BoltzTraP2, band interpolation and Boltzmann transport (14 atoms, 12 bands, 779 irreducible k-points): 19 s on 4 vCPUs (Intel Xeon).", "BoltzTraP2, band interpolation and search for valleys (14 atoms, 12 bands, 779 irreducible k-points): 18 s on 4 vCPUs (Intel Xeon).", "Together these used 38 vCPU-minutes."]}}